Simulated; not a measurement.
{"formula": "BaBe2Si2O7", "space_group": "Pmn2_1", "property": "point defect", "of": {"defect": "interstitial O"}, "method": {"name": "HSE06 supercell at one k-point, with the atoms held where r²SCAN left them after a search in PBEsol, and corrected for its size", "program": "VASP 6.6.1, with our DFT code for the band gap and the permittivities, and pydefect 0.10.1 for the correction"}, "notes": ["Charges from +2 to −2 were calculated, in a supercell of 96 atoms whose images lie 9.8 Å apart. There, at one mean-value k-point, away from Γ, VASP relaxed 16 defect structures with PBEsol, and then, with r²SCAN, the best at each charge that the defect held. A relaxation stops, often at its first step in the second functional, once it is predicted to gain under 4 meV more in the first or 8 meV in the second, and that gain is counted. One that runs out of steps may have up to 50 meV left. The size correction (after Kumagai and Oba) uses a static permittivity of 8.7 to 9.5 by axis.", "Each charge's spin was chosen at a k-point that splits degenerate levels, and in PBEsol unless another came close there, so a higher one may be the true one. Only its likeliest places were calculated, so a lower one may have been missed. Only the nearest neighbours are listed, so longer bonds may be left out.", "The remaining notes are on the crystal's structure and ground state.", "The gap in r²SCAN is typically 20 to 30% too narrow, by our tests."], "caution": "Some of these results are doubtful; see the notes after them.", "values": {"host_band_gap_eV": 7.64, "stable_charges": [2, 1, 0, -2], "transition_levels": [{"charges": "+2/+1", "above_valence_band_eV": 0.65, "below_conduction_band_eV": 6.99}, {"charges": "+1/0", "above_valence_band_eV": 1.02, "below_conduction_band_eV": 6.62}, {"charges": "0/-2", "above_valence_band_eV": 3.48, "below_conduction_band_eV": 4.15}]}, "structure": {"cell": {"a": 11.648, "b": 4.918, "c": 4.675}, "sites": [["Ba", "2a", 0, 0.2027, 0], ["Be", "4b", 0.2491, 0.8308, 0.007], ["Si", "4b", 0.1285, 0.675, 0.5209], ["O", "2a", 0, 0.7751, 0.4093], ["O", "4b", 0.133, 0.7302, 0.8603], ["O", "4b", 0.1394, 0.3553, 0.4522], ["O", "4b", 0.2231, 0.8663, 0.3579]], "relaxed_in": "r²SCAN", "starting_structure": "a measured one from the Crystallography Open Database"}, "ground_state": {"method": "r²SCAN", "program": "our DFT code", "energy_above_hull_meV_per_atom": 0, "magnetic_order": "none"}, "notes_on_the_results": {"notes": ["VASP then ran HSE06 on five of the defect's structures and on the perfect cell, with the atoms held. Those are the states that were stable in r²SCAN or might become so, and the hybrid hasn't tested any other charge. The valence-band top is the perfect cell's highest level, moved by r²SCAN's step from its k-point to the true top, and the gap of 7.6 eV is HSE06's by our DFT code.", "As the Fermi level rises through the gap, the defect's charge goes from +2 to +1, then 0, then −2. (+2/+1) lies 0.65 eV above the valence-band top and 6.99 eV below the conduction-band bottom. (+1/0) lies 1.02 eV above the valence-band top and 6.62 eV below the conduction-band bottom. (0/−2) lies 3.48 eV above the valence-band top and 4.15 eV below the conduction-band bottom. It takes more than one electron at once (negative U), and there the charge −1 lies 0.11 eV higher.", "Counting from the valence-band top, the study from r²SCAN's energies, in the same gap, has (+2/+1) at 0.40 eV; (+1/0) at 1.21 eV; (0/−1) at 3.48 eV; (−1/−2) at 3.51 eV.", "At a charge of −2, it has 2 Si at 1.77 Å and 1 Ba at 2.45 Å. At a charge of 0, it has 1 O at 1.51 Å. At a charge of +1, with one unpaired electron and 59% of the atoms' spin on one O, it has 1 O at 1.40 Å. At a charge of +2, it has 2 O at 1.46 Å.", "At a charge of +1, HSE06 leaves a force of 1.5 eV/Å, net of any in the perfect cell, on an atom, so that state might gain up to some tenths of an eV by relaxing.", "In the study in r²SCAN, the last hole at a charge of +2 is bound hardly more deeply, if at all, than one that traps itself in the perfect crystal, which gains 0.97 eV with its self-interaction avoided. So it may belong or pass to the host, and that charge may not be stable. HSE06 often makes so wide a gap too narrow, by a few tenths of an eV or, in the widest, by over 2 eV, so levels may lie further from one edge or both than is given, and one just inside the true gap may be missed."], "on_the_method": {"known_error": "This sort of defect wasn't checked systematically, but donors' levels deeper than 0.1 eV were 0.3 eV from measured ones on average, and anion vacancies' 0.5 eV."}}, "run_times": {"this_property": ["Our DFT code, r²SCAN single point (24 atoms, 32 k-points): 13 s on 4 vCPUs (AMD EPYC).", "Our DFT code, HSE06 single point with band energies (24 atoms, 18 k-points, bands at 2 k-points): 61 s on 16 vCPUs (AMD EPYC).", "Our DFT code, r²SCAN single point with band energies (24 atoms, 72 k-points, bands at 4 k-points): 24 s on 4 vCPUs (AMD EPYC).", "Our DFT code, r²SCAN DFPT Γ-point phonons, permittivity and Born charges with their ground state (24 atoms, 32 k-points, further k-points of its own for the field's response): 42 s on 16 vCPUs (AMD EPYC).", "pydefect, finite-size charge corrections, 19 runs: 2 to 3 s each on 4 vCPUs, summing to 41 s.", "Its runs, timed or not, include those on the perfect crystal, and the semilocal search for the defect's structures."]}}